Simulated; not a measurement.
{"formula": "ZrCo2Pt", "space_group": "P4/mmm", "property": "optical response and colour of a metal", "method": {"name": "r²SCAN", "program": "dft", "known_error": "In our tests on 21 metals, its reflectance near 633 nm missed the measured one by 4 percentage points in the median, but by 19 to 28 in copper, TiN and AuAl₂, and in an earlier test by 38 in VN."}, "notes": ["The spectrum is that of independent particles, without local fields or spin–orbit coupling. The free electrons' damping isn't calculated, but taken as 0.1 eV. The transitions between bands are smeared by 0.1 eV, and their lifetimes, which would smooth peaks and dips, are left out.", "A reflectance is a flat surface's at normal incidence, and the colour is that of its mirror reflection in daylight. They and ε are means over polarisations. The film is free-standing and has that mean ε, and the sunlight is AM1.5G. The sphere is far smaller than the wavelength, and a value for a range is a mean over photon energy. The dip is the lowest clear local minimum from 390 to 750 nm, and its place is only rough.", "These are the figures of the magnetic order that is given, and can change much with that order. The plasma energy and colour can be far off if the moments are false.", "The lowest plasmon is taken as the first energy at which ε₁ rises through zero with an ε₂ under 2, or under 5 if that zero is sharp. The strongest peak of energy loss can lie far higher. Over 8 eV ε₁ often grazes zero, so the plasmon can be many eV wide, and another zero could have counted. Its energy hasn't been tested against measurement.", "The remaining notes are on the crystal's structure and ground state.", "r²SCAN puts the magnetic metals Cr, Fe and Co too low in energy beside many of their compounds, so one that has been made can seem unstable, most of all where that element is among its competing phases.", "r²SCAN can give a metal moments that are too large, or that the real one lacks, and can choose the wrong order."], "structure": {"cell": {"a": 3.844, "c": 3.86}, "sites": [["Zr", "1a", 0, 0, 0], ["Co", "2e", 0, 0.5, 0.5], ["Pt", "1c", 0.5, 0.5, 0]], "relaxed_in": "r²SCAN", "starting_structure": "a calculated one from the Alexandria database"}, "values": {"unscreened_plasma_energy_of_free_electrons_eV": 4.02, "least_unscreened_plasma_energy_over_polarisations_eV": 3.78, "polarisation_of_plasmon_and_onset": "none, as they are those of the mean ε", "lowest_plasmon_eV": 8.87, "interband_onset_eV": null, "reflectance_percent": {"450 nm": 57, "550 nm": 61, "633 nm": 60, "650 nm": 59}, "permittivity_at_633_nm": {"ε1": 19, "ε2": 39}, "dip_in_reflectance": {"wavelength_nm": 420, "reflectance_percent": 56}, "interband_ε2": {"0.5 eV": 23, "0.75 eV": 12, "1 eV": 14, "1.25 eV": 19, "1.5 eV": 22, "2 eV": 39, "3 eV": 25, "5 eV": 9.0}, "colour_CIELAB": {"L*": 82, "a*": -1, "b*": 2, "C*": 3}, "sunlight_absorbed_by_an_opaque_piece_percent": 44, "daylight_through_a_10_nm_film_percent": 11, "width_of_hyperbolic_range_eV": 0.0, "absorption_of_a_small_sphere_in_water_um2_per_um3": {"400 to 700 nm": 8.0, "700 to 1350 nm": 2.6}, "mean_interband_ε2_from_800_to_2500_nm": 17}, "ground_state": {"method": "r²SCAN", "program": "dft", "energy_above_hull_meV_per_atom": 151, "magnetic_order": "ferromagnetic"}, "notes_on_the_results": {"notes": ["The free electrons' plasma energy is 4.02 eV (4.1 across c and 3.8 along c). The mean ε₁ first rises through zero at 0.75 eV, but with an ε₂ of 16 that is too damped to count as a plasmon. The lowest zero that is sharp, or has little loss, is the plasmon at 8.87 eV.", "Up to 8 eV, the mean ε₂ of the transitions between bands has local peaks of 38 at 2.0 eV and 31 at 3.3 eV. It is already over 1 at 0.3 eV, the lowest energy that is looked at, so no onset is given. A clear window, in which it stays under 1 just above the plasmon, is looked for only where the plasmon lies under 5 eV.", "At 633 nm, depending on the polarisation, it reflects 61% across c and 57% along c, a contrast of 3 points by the unrounded values.", "Between 0.5 and 5 eV, a small sphere of it in water absorbs with its most prominent peak at 0.75 eV, where its cross-section for each volume is 4.5 μm² per μm³ and ε is −2.6 + 17i for the polarisation that absorbs most. By 5 eV that cross-section has risen further, to 59. The sphere's plasmon needs ε₁ near −3.5 and a small ε₂.", "From 3.02 eV to 3.30 eV, ε₁ is negative for one polarisation and positive for another, and that is the widest of several such stretches. But to count as hyperbolic it has to be larger in size than ε₂ in both, and no such range is 0.05 eV wide. Within that stretch it comes nearest at 3.19 eV, where ε is 4.3 + 27i across c and −4.4 + 28i along c."]}, "run_times": {"this_property": ["r²SCAN single point with independent-particle optics (4 atoms, 3,456 k-points, 72 bands, k·p interpolation between the k-points, spin-polarised): 3.8 min on 4 vCPUs (Intel Xeon)."]}}